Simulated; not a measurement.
{"formula": "LiInSe2", "space_group": "Pna2_1", "property": "point defect", "of": {"defect": "Li on In's site"}, "method": {"name": "r²SCAN+rVV10 supercell at one k-point, searched from several starting structures in PBEsol, corrected for its size, and set against HSE06's band edges", "program": "VASP 6.6.1, with our DFT code for the band edges and the permittivity, and pydefect 0.10.1 for the correction", "known_error": "This sort of defect wasn't checked systematically, but donors' levels deeper than 0.1 eV were 0.4 eV from measured ones on average, and anion vacancies' 0.6 eV, and localised holes were up to 0.8 eV too deep; formation energies were 0.5 eV off for Schottky and Frenkel pairs, nearly all in halides, and a like calculation of neutral oxygen vacancies was 0.8 eV off."}, "notes": ["Charges from +2 to −2 were calculated, in a supercell of 48 atoms whose images lie 9.9 Å apart. There, at one mean-value k-point, away from Γ, VASP relaxed 18 defect structures with PBEsol, and then, with r²SCAN+rVV10, the best at each charge that the defect held. A relaxation stops, often at its first step in the second functional, once it is predicted to gain under 4 meV more in the first or 8 meV in the second, and that gain is counted. One that runs out of steps may have up to 50 meV left. The size correction (after Kumagai and Oba) uses a static permittivity of 7.5 to 8.4 by axis.", "The remaining notes are on the crystal's structure and ground state.", "The gap in r²SCAN+rVV10 is typically 20 to 30% too narrow, by our tests."], "caution": "Some of these results are doubtful; see the notes after them.", "structure": {"cell": {"a": 7.22, "b": 8.419, "c": 6.824}, "sites": [["Li", "4a", 0.0872, 0.1233, 0], ["In", "4a", 0.0802, 0.6257, 0.0019], ["Se", "4a", 0.0811, 0.6307, 0.3823], ["Se", "4a", 0.0824, 0.121, 0.3722]], "relaxed_in": "r²SCAN+rVV10", "starting_structure": "a calculated one from the Materials Project"}, "values": {"host_band_gap_eV": 2.66, "stable_charges": [0, -1, -2], "transition_levels": [{"charges": "0/-1", "above_valence_band_eV": null, "below_conduction_band_eV": null}, {"charges": "-1/-2", "above_valence_band_eV": 1.44, "below_conduction_band_eV": 1.22, "kind": "hole localised at the defect"}], "formation_energy_with_fermi_level_at_valence_band_top_eV": {"0": 1.66, "-1": 2.62, "-2": 4.05}, "formation_energy_with_fermi_level_in_mid_gap_eV": 1.29, "growth_for_these_energies": {"favours_the_defect": "most", "chemical_potentials_from_elements_at_0_K_eV": {"Li": -2.13, "In": -1.97}, "in_equilibrium_with": ["elemental Se", "solid Li₂Se from the Materials Project"]}, "opposite_growth": {"chemical_potentials_from_elements_at_0_K_eV": {"Li": -1.49, "In": 0.0}, "in_equilibrium_with": ["solid InSe from the Materials Project"], "adds_to_formation_energy_eV": 1.33}, "unpaired_electrons": {"0": 0, "-1": 1, "-2": 0}, "capture_of_a_carrier": {"charge_before": -1, "captures": "electron", "zero_phonon_line_eV": 1.22, "relaxation_energy_eV": 0.7, "mean_phonon_energy_meV": 24, "huang_rhys_factor": 29.2, "classical_barrier_to_nonradiative_capture_eV": 0.1, "emission_peak_if_radiative_eV": 0.52, "emission_width_at_300_K_eV": 0.46}}, "ground_state": {"method": "r²SCAN+rVV10", "program": "our DFT code", "energy_above_hull_meV_per_atom": 0, "magnetic_order": "none"}, "notes_on_the_results": {"notes": ["Aligned by the mean electrostatic potential, HSE06's valence-band top lies 0.29 eV below r²SCAN+rVV10's, and its conduction-band bottom 0.19 eV above r²SCAN+rVV10's, whose gap is 2.17 eV with the supercell's settings. Unless it is said below, a deep level stays put while those edges move, so its depth changes by that edge's shift.", "The level (0/−1) isn't settled, since if the localised hole comes out too deep, it comes out too near the valence band. The crossing (0/−2) doesn't depend on that, and lies 1.20 eV above the valence-band top. At the level (−1/−2) the hole is localised on a pair of Se that were 4.16 Å apart. Its energy is taken from the orbital that it empties, in the distorted cell with that orbital filled, since r²SCAN would spread it out, and moves with the valence-band top from r²SCAN to HSE06.", "At a charge of −2, it has 4 Se at 2.50 to 2.52 Å, where In had 4 Se at 2.59 Å. At a charge of 0, it has 4 Se at 2.40 to 2.63 Å, where In had 4 Se at 2.59 Å, and lies 0.7 Å off the site, and 2 Se atoms have moved 0.9 to 1.0 Å off their sites, and two Se have formed a bond of 2.41 Å. At a charge of −1 the defect has the localised hole. It is shared by two Se, which close from 4.16 to 3.42 Å and hold 42% of its orbital each.", "At a charge of −1 the defect can capture an electron from the conduction-band bottom, which frees 1.22 eV. The atoms then move, by 6.9 amu^½ Å in mass-weighted distance, and give 0.70 eV to phonons, so the emission peaks at 0.52 eV. Of that relaxation, 0.08 eV is the correction for the cell's size, mostly for the ions' polarisation beyond it. The motion and its forces are only those within the cell. By the forces that set off that motion, the phonons' mean energy is 24 meV, and so the Huang–Rhys factor is 29. That makes the band 0.31 eV wide at half its height in the cold, and 0.46 eV at 300 K. The two states' parabolas cross 0.10 eV up, which is the classical barrier to capture without light. Any error in HSE06's gap passes into these energies. Stiff modes rule the phonons' mean energy, so the Huang–Rhys factor is a lower bound. In our tests in GaN, this method's emission peaks were 0.15 to 0.9 eV too low.", "These numbers aren't settled, and are only for information. Counted from the valence-band top, the runs put the level (0/−1) at 0.96 eV.", "With the Fermi level less than 0.63 eV below the conduction-band bottom its energy is below zero, so it would form until it had pushed the Fermi level back.", "The charge −1 is stable by only 0.24 eV, which is within this method's error, so it may not be stable at all. This Li has no valence electron left to give once the defect's charge is −2, so at 0 the further holes are on the host's atoms. Only the nearest neighbours are listed, so longer bonds may be left out. HSE06 often makes so wide a gap too narrow, by a few tenths of an eV or, in the widest, by over 2 eV, so levels may lie further from one edge or both than is given, and one just inside the true gap may be missed. The edges' error also passes into the formation energies of charged states, and of those with a shallow or localised carrier.", "Another form of this crystal is 1 meV per atom lower, so this one may be unstable to a distortion that this supercell can't hold."]}, "run_times": {"this_property": ["Our DFT code, r²SCAN single point, 2 runs (16 atoms): 13 s (24 k-points) and 29 s (96 k-points) on 4 vCPUs (Intel Xeon 6975P-C).", "Our DFT code, r²SCAN single point with band energies, 3 runs (16 atoms): from 15 s (24 k-points, bands at 4 k-points) to 53 s (54 k-points, bands at 4 k-points) on 4 vCPUs (Intel Xeon), summing to 2.0 min.", "Our DFT code, HSE06 single point (16 atoms, 36 k-points): 1.8 min on 16 vCPUs (AMD EPYC).", "Our DFT code, r²SCAN DFPT Γ-point phonons, permittivity and Born charges with their ground state (16 atoms, 36 k-points, further k-points of its own for the field's response): 73 s on 16 vCPUs (AMD EPYC).", "pydefect, finite-size charge corrections, 25 runs: 1 to 4 s each on 4 vCPUs, summing to 57 s.", "Its runs, timed or not, include those on the perfect crystal, and any on an element, but not those behind its hull of competing phases."]}}